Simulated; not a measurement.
{"formula": "Ti3MnRh2Al3", "space_group": "P-62m", "property": "Bader charges", "method": {"name": "r²SCAN, with Bader's analysis of the density", "program": "our DFT code", "known_error": "In our tests on over 100 crystals, our DFT code's and VASP's mean charges of an element differed by 0.01 e in the median, and by about 0.3 e at most, in perchlorates, where our DFT code's match a calculation with all the electrons."}, "notes": ["A Bader charge is not an oxidation state: in a salt it's usually smaller, and in an alloy it also counts how the atoms share the space.", "Our own script averages the atoms' charges, and gives any maximum of the density on a bond between two like atoms of a non-metal or metalloid to those atoms.", "Electrons between the atoms, as in an electride, count as an atom's unless the density has a maximum there."], "values": {"mean_charges_e": {"Ti": 1.19, "Mn": -1.97, "Rh": -2.37, "Al": 1.04}, "mean_basin_volumes_Å3": {"Ti": 10.5, "Mn": 18.9, "Rh": 24.9, "Al": 10.3}}, "structure": {"cell": {"a": 7.18, "c": 2.936}, "sites": [["Ti", "3f", 0.2672, 0, 0], ["Mn", "1b", 0, 0, 0.5], ["Rh", "2c", "1/3", "2/3", 0], ["Al", "3g", 0.6204, 0, 0.5]], "relaxed_in": "r²SCAN", "starting_structure": "a calculated one from the Alexandria database"}, "ground_state": {"method": "r²SCAN", "program": "our DFT code", "energy_above_hull_meV_per_atom": 74, "magnetic_order": "none"}, "run_times": {"this_property": ["Our DFT code, r²SCAN single point with Bader charges (9 atoms, 833 k-points): 43 s on 4 vCPUs (AMD EPYC)."]}}